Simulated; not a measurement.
{"formula": "Cu2HgO4", "space_group": "I4_1/a", "property": "self-trapping of a carrier as a small polaron", "of": {"carrier": "electron"}, "method": {"name": "r²SCAN supercell at one k-point, searched from several distortions in PBEsol, with the carrier's self-interaction avoided by taking its energy from an orbital of the distorted, neutral cell and its forces from a run with a twentieth of it", "program": "VASP 6.6.1, with our DFT code for the permittivities", "known_error": "In 34 cases in oxides and halides, of which only three were free holes, it agreed with measurement on whether a carrier traps itself."}, "notes": ["A starting distortion around a single atom was calculated for Cu, and for no other element.", "The values leave out spin–orbit coupling."], "caution": "The crystal's structure or ground state is in some doubt; see the notes after the results.", "structure": {"origin_choice": 2, "cell": {"a": 5.762, "c": 9.348}, "sites": [["Cu", "8c", 0, 0, 0], ["Hg", "4b", 0, 0.25, 0.625], ["O", "16f", 0.1367, 0.0211, 0.824]], "relaxed_in": "r²SCAN", "starting_structure": "a calculated one, made by putting other elements into a structure from the Materials Project or the Crystallography Open Database and relaxing it with the learned potential PET-OMat"}, "values": {"trapping_energy_eV": 0.0}, "ground_state": {"method": "r²SCAN", "program": "our DFT code", "energy_above_hull_meV_per_atom": 0, "magnetic_order": "none"}, "notes_on_the_results": {"notes": ["The supercell has 84 atoms, and its images lie 10.2 Å apart. In that cell, at one mean-value k-point, away from Γ, VASP relaxed two starting distortions with PBEsol, in which none bound the electron, and then the likeliest of them with r²SCAN. In r²SCAN, at that k-point, the undistorted cell's lowest empty orbital is 48% on Cu, 46% on O and 6% on Hg, counting only what lies within spheres about the atoms, which would miss much of it if it is s-like.", "No self-trapped electron was found. From the likeliest starting structure it spread too far to count as localised in both functionals, even when the forces that it exerts on the atoms were artificially increased. So the trapping energy is given as 0. A large polaron, wider than the cell, isn't ruled out.", "The remaining notes are on the crystal's structure and ground state.", "Learned potentials relaxed some other structures of this formula and put them higher, and DFT didn't calculate them, so one may still be lower.", "In r²SCAN, a gap as narrow as this crystal's is often half the real one, or less."]}, "run_times": {"this_property": ["Our DFT code, r²SCAN single point (14 atoms, 4×4×4 k-mesh): 6 s on 4 vCPUs (Intel Xeon).", "Our DFT code, r²SCAN DFPT permittivity and Born charges with their ground state (14 atoms, 4×4×4 k-mesh): 4.7 min on 16 vCPUs (Intel Xeon).", "Our DFT code, r²SCAN DFPT Γ-point phonons with their ground state (14 atoms, 4×4×4 k-mesh): 16 min on 16 vCPUs (Intel Xeon).", "pydefect, finite-size charge corrections: 2 s on 4 vCPUs (Intel Xeon)."]}}